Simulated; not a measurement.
{"formula": "Ce3Ir2Cu2Si4", "space_group": "Immm", "property": "electric field gradients and quadrupole couplings", "method": {"name": "r²SCAN", "program": "dft", "known_error": "These runs use the DFT code's usual PAW data, as the ground state did."}, "notes": ["The gradients are for atoms at rest. Vzz is the tensor's principal value of largest size. A coupling is the size of eQVzz/h, for the isotope's tabulated quadrupole moment Q (Stone, IAEA, INDC(NDS)-0833, 2021). A site's number counts its element's sites in the structure's order.", "Spin–orbit coupling is left out, which can move the gradients at and beside Ce and Ir. In our tests it moved some heavy elements' by next to nothing, and Bi's in Bi₂Se₃ by over half.", "The gradients are those of the magnetic state, whose order, uneven filling of the orbitals or slight distortion can give a site a gradient or an asymmetry that the structure's symmetry forbids. Where it makes a site's atoms differ, the largest is given. An NQR line leaves out the hyperfine field of that order, which would split it.", "The remaining notes are on the crystal's structure and ground state.", "r²SCAN leaves the 4f electron of trivalent Ce at the Fermi level, which can make an insulator a metal. A partly filled 4f shell has several states in r²SCAN, and a calculation can end in one that is up to 0.1 eV per atom above the lowest.", "r²SCAN can give a metal moments that are too large, or that the real one lacks, and can choose the wrong order."], "caution": "Some of these results are doubtful; see the notes after them.", "values": {"sites": {"Ce1": {"Vzz_1e21_V_per_m2": null}, "Ce2": {"Vzz_1e21_V_per_m2": null}, "Ir": {"Vzz_1e21_V_per_m2": -6.28, "asymmetry": 0.13, "Vzz_axis": "along c", "isotope": "191Ir", "quadrupole_coupling_size_MHz": 124, "highest_NQR_line_MHz": 62.1}, "Cu": {"Vzz_1e21_V_per_m2": 5.96, "asymmetry": 0.1, "isotope": "63Cu", "quadrupole_coupling_size_MHz": 31.7, "highest_NQR_line_MHz": 15.9}, "Si1": {"Vzz_1e21_V_per_m2": 2.39, "asymmetry": 0.16}, "Si2": {"Vzz_1e21_V_per_m2": -0.97, "asymmetry": 0.18}}}, "structure": {"cell": {"a": 4.099, "b": 4.129, "c": 24.178}, "sites": [["Ce", "2a", 0, 0, 0], ["Ce", "4j", 0.5, 0, 0.1469], ["Ir", "4i", 0, 0, 0.2493], ["Cu", "4j", 0.5, 0, 0.4026], ["Si", "4i", 0, 0, 0.4503], ["Si", "4j", 0.5, 0, 0.3033]], "relaxed_in": "r²SCAN", "starting_structure": "a calculated one from the Open Quantum Materials Database"}, "ground_state": {"method": "r²SCAN", "program": "dft", "energy_above_hull_meV_per_atom": 0, "magnetic_order": "antiferromagnetic"}, "notes_on_the_results": {"notes": ["In 10²¹ V/m², Vzz comes out as +0.56 (asymmetry 0.87) at Ce1 and −5.56 (asymmetry 0.81) at Ce2. That isn't given as a value, since the f shell may be partly filled, and this calculation can't be relied on for which of its orbitals are filled.", "By Löwdin's projections in the DFT code, Ir's d orbitals hold 8.03 electrons, and dxy + dx²−y² − (dxz + dyz)/2 − dz² is −0.14, with z along the axis of Vzz. These counts move charge from anions to cations, so they compare only between sites with like neighbours, and to about 0.03 electron. A positive imbalance makes Vzz more positive, but uneven p orbitals, which aren't counted, often outweigh it.", "The gradient at Ir is less sure than the known error says.", "At Cu, Si1 and Si2, a coarser mesh of k-points may change the gradient by up to a quarter, or by 0.04 × 10²¹ V/m² where it is small.", "Where the asymmetry is near 1, Vzz's sign and axis say little."]}, "run_times": {"this_property": ["r²SCAN single point with electric field gradients (22 atoms, 480 k-points, spin-polarised): 3.4 min on 16 vCPUs (Intel Xeon).", "r²SCAN single point with electric field gradients on a coarser k-mesh as a check (22 atoms, 240 k-points, spin-polarised): 77 s on 16 vCPUs (Intel Xeon).", "r²SCAN single point (22 atoms, 240 k-points, spin-polarised): 14 min on 16 vCPUs (Intel Xeon).", "Together these used 5.0 vCPU-hours."]}}